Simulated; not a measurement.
{"formula": "Bi4Sb2S9", "space_group": "C2/c", "property": "band gap", "method": {"name": "HSE06, without phonons or spin–orbit coupling, but for the values that name the coupling", "program": "dft", "known_error": "In our tests on 56 compounds of Tl, Pb or Bi, HSE06 without spin–orbit coupling missed the measured gap by 0.5 eV on average, and was usually too wide."}, "notes": ["HSE06's band edges were sought on its k-mesh, at points where the ground state's bands lie at or near their edges, and where its own levels pointed to a narrower gap. So a place that symmetry doesn't fix is usually taken from those bands, and is only rough.", "The change that spin–orbit coupling makes to the gap is from HSE06 made self-consistent with it.", "HSE06's band edges weren't searched for again with the coupling, so its gap with that may really be narrower.", "In our tests on 16 gaps under 4 eV, HSE06 with the coupling was 0.2 eV narrower than measured on average, and it can be 1 eV narrower in an ionic crystal.", "Coordinates of k are in the reciprocal axes of the conventional cell."], "caution": "The crystal's structure or ground state is in some doubt; see the notes after the results.", "structure": {"cell": {"a": 11.401, "b": 7.698, "c": 18.958, "beta": 88.01}, "sites": [["Bi", "8f", 0.166, 0.0097, 0.4803], ["Bi", "8f", 0.163, 0.0125, 0.6793], ["Sb", "8f", 0.0095, 0.5002, 0.8457], ["S", "4e", 0, 0.7368, 0.25], ["S", "8f", 0.0174, 0.1599, 0.0731], ["S", "8f", 0.1506, 0.3332, 0.2657], ["S", "8f", 0.1582, 0.2522, 0.5791], ["S", "8f", 0.1767, 0.3496, 0.9035]], "relaxed_in": "r²SCAN+rVV10", "starting_structure": "a calculated one from the Alexandria database"}, "values": {"band_gap_eV": 1.92, "gap_type": "indirect", "valence_top_at": "near k = (0, 0.1, 0)", "conduction_bottom_at": "near k = (0.94, 0, −0.21)", "least_direct_gap_eV": 2.25, "least_direct_gap_at": "near k = (1, 0.26, 0)", "band_gap_with_spin_orbit_eV": 1.62, "least_direct_gap_with_spin_orbit_eV": 1.83}, "ground_state": {"method": "r²SCAN+rVV10", "program": "dft", "energy_above_hull_meV_per_atom": 75, "band_gap_eV": 1.49, "band_gap_with_spin_orbit_eV": 1.21, "magnetic_order": "none"}, "notes_on_the_results": {"notes": ["The remaining notes are on the crystal's structure and ground state.", "The ground state's band edges weren't searched for again with spin–orbit coupling, so its gap with that may be too wide."]}, "run_times": {"this_property": ["HSE06 single point with band energies, 2 runs (30 atoms): 32 s (9 k-points, bands at 3 k-points) and 96 s (16 k-points, bands at 9 k-points) on 32 vCPUs.", "HSE06+SOC single point with band energies (30 atoms, 9 k-points, bands at 3 k-points): 14 min on 8 vCPUs (AMD EPYC).", "Together these used 3.0 vCPU-hours."]}}